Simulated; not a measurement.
{"formula": "Al6C3N2", "space_group": "R-3m", "property": "phonon spectrum", "method": {"name": "harmonic phonons by finite displacements in r²SCAN", "program": "The DFT code for the forces and phonopy 4.13 for the interpolation, with our own scripts for the force constants and sums", "known_error": "In our tests on crystals that r²SCAN makes metals without moments, the entropy at 298 K was typically 2% from the measured one and at worst 13% too low (13 crystals), the highest optical frequency at Γ, without any longitudinal shift, typically 4% and at worst 14% (14), and the zone's boundary wasn't tested."}, "notes": ["The force constants are from frozen waves at 8 distinct wavevectors, on a superlattice that is at least 13 Å across.", "The electrons are smeared by 0.15 eV, which weakens any anomaly that comes from the Fermi surface.", "The sums over the modes are given whether or not the crystal survives to each temperature, and leave out anharmonicity, thermal expansion and the electrons' part.", "The k-points can move a metal's low modes far: in our tests a denser mesh raised one by half in one metal, and made a large imaginary one real in another.", "An instability that the Fermi surface causes between the calculated wavevectors could be missed, as could a weak one to a uniform strain.", "The Debye temperature is that of a Debye spectrum with the same mean frequency, and can lie far from the usual one, which rests on the sound waves.", "The dispersion's lines are in the reciprocal axes of the conventional cell, and run from Γ up to the wave that doubles the primitive cell. A point with * is interpolated, which is least sure for the lowest branches, and can make a real mode imaginary.", "Wavevectors q are in the reciprocal axes of the conventional cell."], "caution": "Some of these results are doubtful; see the notes after them.", "structure": {"cell": {"a": 3.257, "c": 40.257}, "sites": [["Al", "6c", 0, 0, 0.0873], ["Al", "6c", 0, 0, 0.1893], ["Al", "6c", 0, 0, 0.3087], ["C", "3a", 0, 0, 0], ["C", "6c", 0, 0, 0.1349], ["N", "6c", 0, 0, 0.2636]], "relaxed_in": "r²SCAN", "starting_structure": "a measured one from the Crystallography Open Database"}, "values": {"has_imaginary_modes": false, "highest_frequency_cm-1": 906, "optical_frequencies_at_gamma_cm-1": [121, 121, 150, 150, 200, 200, 254, 270, 286, 286, 293, 293, 396, 455, 455, 458, 458, 477, 496, 496, 553, 614, 740, 792, 792, 804, 804, 837, 848, 858], "frequencies_at_zone_boundary_cm-1": {"q = (0, 0, 3/2)": [67, 67, 75, 75, 139, 143, 181, 181, 186, 186, 288, 288, 292, 292, 353, 385, 446, 455, 455, 458, 458, 496, 496, 557, 644, 780, 792, 792, 804, 804, 804, 857, 858], "q = (0, 1/2, 1)": [192, 238, 246, 256, 262, 275, 282, 296, 298, 322, 353, 370, 401, 429, 445, 446, 456, 476, 493, 534, 551, 572, 590, 596, 684, 722, 746, 776, 781, 804, 810, 838, 838], "q = (1/2, 0, 1/2)": [194, 231, 242, 261, 273, 277, 280, 287, 304, 306, 370, 380, 391, 433, 438, 446, 456, 460, 515, 534, 541, 570, 595, 597, 685, 721, 748, 775, 780, 804, 810, 838, 838]}, "dispersion_cm-1": {"(ζ, 0, 0)": {"ζ = 0": [0, 0, 0, 121, 121, 150, 150, 200, 200, 254, 270, 286, 286, 293, 293, 396, 455, 455, 458, 458, 477, 496, 496, 553, 614, 740, 792, 792, 804, 804, 837, 848, 858], "ζ = 3/4": [156, 177, 180, 196, 235, 237, 245, 277, 287, 295, 323, 324, 338, 374, 397, 413, 452, 456, 458, 493, 521, 522, 570, 620, 660, 732, 764, 801, 805, 808, 823, 865, 905], "ζ = 3/2": [192, 238, 246, 256, 262, 275, 282, 296, 298, 322, 353, 370, 401, 429, 445, 446, 456, 476, 493, 534, 551, 572, 590, 596, 684, 722, 746, 776, 781, 804, 810, 838, 838]}, "(ζ, ζ, 0)": {"ζ = 0": [0, 0, 0, 121, 121, 150, 150, 200, 200, 254, 270, 286, 286, 293, 293, 396, 455, 455, 458, 458, 477, 496, 496, 553, 614, 740, 792, 792, 804, 804, 837, 848, 858], "ζ = 1/3*": [245, 247, 253, 273, 278, 306, 316, 332, 346, 367, 369, 374, 419, 432, 433, 455, 460, 523, 532, 533, 536, 559, 560, 644, 645, 722, 723, 765, 765, 797, 797, 851, 864], "ζ = 1/2": [192, 238, 246, 256, 262, 275, 282, 296, 298, 322, 353, 370, 401, 429, 445, 446, 456, 476, 493, 534, 551, 572, 590, 596, 684, 722, 746, 776, 781, 804, 810, 838, 838]}, "(0, 0, ζ)": {"ζ = 0": [0, 0, 0, 121, 121, 150, 150, 200, 200, 254, 270, 286, 286, 293, 293, 396, 455, 455, 458, 458, 477, 496, 496, 553, 614, 740, 792, 792, 804, 804, 837, 848, 858], "ζ = 3/4*": [36, 36, 72, 103, 103, 165, 165, 196, 196, 203, 287, 287, 292, 292, 319, 393, 455, 455, 458, 458, 462, 496, 496, 555, 630, 753, 792, 792, 804, 804, 826, 852, 859], "ζ = 3/2": [67, 67, 75, 75, 139, 143, 181, 181, 186, 186, 288, 288, 292, 292, 353, 385, 446, 455, 455, 458, 458, 496, 496, 557, 644, 780, 792, 792, 804, 804, 804, 857, 858]}}, "density_of_states": {"bin_width_cm-1": 50, "percent_of_modes": [0, 0, 1, 3, 9, 11, 8, 7, 8, 8, 7, 7, 2, 2, 4, 7, 9, 4, 0]}, "mean_frequency_cm-1": 487, "mean_frequency_by_element_cm-1": {"Al": 383, "C": 661, "N": 538}, "debye_temperature_of_the_mean_frequency_K": 934, "widest_gap_cm-1": 0, "zero_point_energy_meV_per_atom": 90.5, "vibrational_free_energy_meV_per_atom": {"50 K": 90, "100 K": 90, "200 K": 86, "298 K": 77, "600 K": 17, "1000 K": -114}, "vibrational_entropy_J_per_K_mol_atoms": {"50 K": 0.2, "100 K": 1.4, "200 K": 6.4, "298 K": 11.8, "600 K": 25.4, "1000 K": 37.2}, "isochoric_heat_capacity_J_per_K_mol_atoms": {"50 K": 0.5, "100 K": 3.8, "200 K": 11.2, "298 K": 16.1, "600 K": 22.0, "1000 K": 23.8}, "isochoric_specific_heat_at_298_K_J_per_g_K": 0.783, "mean_on_site_force_constant_N_per_m": {"Al": 280, "C": 335, "N": 264}, "rms_displacement_along_one_axis_at_298_K_Å": {"Al": 0.061, "C": 0.061, "N": 0.063}, "rms_displacement_along_one_axis_at_0_K_Å": {"Al": 0.044, "C": 0.05, "N": 0.051}, "rms_displacement_by_axis_at_298_K_Å": {"Al": {"c": 0.059, "perpendicular to c": 0.062}, "C": {"c": 0.062, "perpendicular to c": 0.06}, "N": {"c": 0.058, "perpendicular to c": 0.066}}}, "ground_state": {"method": "r²SCAN", "program": "dft", "energy_above_hull_meV_per_atom": 101, "magnetic_order": "none"}, "notes_on_the_results": {"notes": ["The zone's boundary is listed only where a wave doubles the cell. The softest mode there has 70% of its kinetic energy on Al and 20% on C, and moves the atoms mostly perpendicular to c.", "The spectrum has no gap wider than 6 cm⁻¹.", "It's calculated as a metal, without LO–TO splitting, so if the real crystal has a gap, the top of each band of modes may be too low.", "The remaining notes are on the crystal's structure and ground state.", "The ground state's bands, in r²SCAN, touch or overlap only slightly, and that functional can close a real gap."]}, "run_times": {"this_property": ["r²SCAN single point (11 atoms, 1,024 k-points): 18 s on 4 vCPUs (AMD EPYC).", "r²SCAN single point, 83 runs: from 20 s (11 atoms, 1,024 k-points) to 1.8 min (44 atoms, 256 k-points) on 16 vCPUs (AMD EPYC), summing to 85 min.", "phonopy, phonon spectrum and thermal properties from given force constants (11 atoms): 2 s on 4 vCPUs (AMD EPYC).", "phonopy, phonon density of states from given force constants (11 atoms): 2 s on 4 vCPUs (AMD EPYC).", "phonopy, phonon dispersion from given force constants (11 atoms): 2 s on 4 vCPUs (AMD EPYC).", "Together these used 23 vCPU-hours."]}}